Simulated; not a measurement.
{"material": "amorphous SiO₂/largely crystalline HfO₂ with an oxide layer of 75% Mo and 25% P", "family": "dipole layers between amorphous silica and largely crystalline hafnia", "design": {"dopant": "Mo", "codopant": "P", "share": 25}, "added_cations_1e14_per_cm2": {"Mo": 5.44, "P": 1.81}, "method": "Learned potentials made this structure. NEP89 quenched the two films, and PET-MAD relaxed them, and then, with every mass set to 25 u, melted the middle of the stack at 5000 K, held it at 3200 K for 4.5 ps, cooled it to 1400 K in 9 ps and then to 100 K, and relaxed it. r²SCAN at 500 eV (PAW, Γ point, dipole correction) then relaxed it for up to 12 steps, towards 0.12 eV/Å. Atoms tagged 0 stayed where the potentials put them, and those tagged 2 moved as one body. The undoped stacks' and crystalline oxides' values were calculated beforehand in the DFT code, with the same PAW files. A threshold shift is the vacuum step of a blank, which is the same stack with a layer of HfO₂, less this stack's. In trials with P alone, no chain of bonds joined the silica to the hafnia in 3 of 16 cells. The shift of such a cell is that of two separate faces with the oxide between them, and not of a bonded gate stack.", "check_against_measurements": "This method missed its check: for six elements, differences between mean shifts were 0.32 V off, where 0.25 was allowed and predicting no change gives 0.44. That supports a large change's direction, and not its size. The other quantities are unchecked. No measured shift was compared for Mo. No measured shift was compared for P.", "limits": "There is no silicon channel, gate metal or fixed charge, and the layer was put at the interface by hand. The potentials have no explicit long-range electrostatics. PET-MAD's energies favour large dipoles more than r²SCAN's do, so it probably exaggerates differences between layers. The slab's free faces can set its gap. The melt's height is fixed by an assumed volume for each oxide, which the added thickness mostly repeats.", "note": "This is one small glass. Its step scatters from glass to glass by 0.6 to 1.2 V, depending on the layer, so only the mean of many is a prediction. A state's shares are as the DFT code divides it among the atoms, and another division would give other shares.", "zero_of_the_shifts": "The blank only adds HfO₂ to HfO₂, which should shift nothing, yet its vacuum step lies 0.26 ± 0.05 V from that of the stack with no layer, for an unknown cause. So the zero of these shifts is unsure by about that much, and those from the blank were mostly more negative than the measured ones. This layer's mean shift is negative from the blank and positive from the stack with no layer, so the calculation doesn't show which way it moves a threshold.", "r2SCAN": {"vacuum_step_hafnia_less_silica_eV": -1.968, "slab_gap_eV": 1.502, "highest_filled_state_shares": {"O": 0.97, "Si": 0.0, "Hf": 0.0, "P": 0.0, "Mo": 0.03}, "lowest_empty_state_shares": {"O": 0.4, "Si": 0.01, "Hf": 0.01, "P": 0.0, "Mo": 0.58}, "threshold_shift_V": 0.877, "largest_force_left_eV_per_angstrom": 0.78, "dopants": {"Mo": {"effective_coordination_number": 3.81, "oxygen_bond_angstrom": 1.779, "share_of_its_oxygens_on_Si": 0.18, "share_of_its_oxygens_on_Hf": 0.41}, "P": {"effective_coordination_number": 3.94, "oxygen_bond_angstrom": 1.54, "share_of_its_oxygens_on_Si": 0.38, "share_of_its_oxygens_on_Hf": 0.5}}, "Si_O_Si_bridges": 43, "oxygens_on_one_Si": 10, "O_O_bonds": 0}, "structure_from_the_learned_potentials": {"cell_angstrom": [10.5, 10.5, 31.0], "elements": "O O O Si O O Si Si O O O O O O Si O O Si Si O O O Si O O Si Si Si Si O O O Si Si O O O O O O O O O Si O Si O O O O O O Si Si Si O Si O Si O Si O O Si O Si Si O O O O O O O Hf Hf O O O Hf O O O Hf O Hf Hf O O O O Hf O Hf O O Hf O Hf O Hf O O Hf O Hf O O O O O O Hf O O O O Hf Hf Hf O O O O O Hf O Hf O O O Hf Hf Hf O O Hf O Hf O O O O O O O O P O O O O O Mo P O O O O O O O Mo O Mo Mo O Mo Mo O O O O O O", "tags": "0101010001001100011110011111000000101000011100110011001110000000111100112121111221111222211111112111122221221222211122112221111212112112212211211111111111111111111111111111111", "positions_angstrom": [[1.491, 1.993, 8.911], [0.662, 4.233, 12.161], [9.067, 2.102, 5.405], [6.646, 8.88, 10.634], [9.126, 8.83, 7.563], [1.15, 5.673, 15.965], [10.117, 4.784, 8.287], [3.852, 3.66, 6.574], [1.049, 8.034, 7.629], [5.206, 8.556, 10.107], [8.272, 7.332, 5.562], [5.706, 0.946, 8.132], [7.281, 2.023, 10.006], [0.283, 10.196, 8.868], [5.2, 6.271, 7.189], [8.322, 10.027, 5.367], [3.523, 3.583, 8.134], [0.571, 0.971, 9.739], [0.23, 4.492, 15.431], [9.641, 4.014, 16.617], [9.211, 8.899, 12.209], [2.605, 4.09, 5.662], [10.39, 8.672, 8.565], [1.373, 0.453, 11.056], [9.426, 6.221, 11.881], [8.494, 2.109, 11.095], [8.107, 9.975, 12.734], [9.803, 4.714, 11.456], [1.323, 4.971, 6.036], [8.034, 4.657, 5.759], [4.728, 7.453, 6.183], [4.507, 6.543, 8.636], [7.152, 0.854, 8.883], [3.943, 8.838, 6.479], [2.758, 7.938, 10.34], [4.949, 4.838, 6.484], [10.087, 4.75, 9.857], [9.481, 3.463, 7.583], [6.614, 1.457, 5.686], [8.233, 0.871, 7.664], [0.058, 4.29, 5.297], [7.351, 9.958, 9.646], [1.082, 3.257, 14.789], [3.96, 7.938, 9.3], [1.112, 4.947, 7.664], [1.286, 8.006, 6.017], [9.801, 1.787, 10.218], [2.57, 4.182, 10.459], [4.82, 10.1, 6.052], [6.773, 6.34, 7.45], [8.631, 3.606, 11.698], [7.595, 7.571, 10.624], [9.26, 3.594, 5.966], [5.319, 1.043, 6.542], [2.758, 2.934, 9.448], [3.591, 10.124, 11.843], [2.499, 2.718, 14.153], [9.29, 6.03, 7.647], [9.034, 8.709, 5.938], [0.013, 8.662, 5.289], [8.076, 6.075, 6.566], [2.578, 8.879, 5.628], [1.52, 6.485, 5.539], [8.101, 0.973, 6.041], [6.674, 9.519, 12.133], [2.228, 4.655, 11.997], [9.118, 7.631, 11.179], [10.125, 7.869, 9.927], [3.565, 8.89, 8.058], [4.25, 2.17, 6.146], [3.062, 3.899, 13.175], [8.416, 0.973, 12.234], [6.83, 5.357, 25.005], [2.928, 1.607, 19.428], [4.118, 5.594, 25.105], [6.212, 9.399, 20.034], [9.353, 9.846, 16.786], [0.773, 9.992, 21.509], [7.397, 8.906, 18.159], [4.234, 1.692, 25.144], [8.142, 0.243, 25.147], [4.95, 8.641, 18.583], [2.659, 6.635, 22.034], [9.415, 8.873, 21.326], [3.335, 2.123, 15.37], [6.899, 7.285, 24.318], [1.336, 3.55, 23.536], [5.196, 7.307, 25.538], [10.416, 3.475, 25.124], [3.204, 7.502, 17.218], [4.278, 9.632, 20.774], [2.768, 2.021, 17.336], [0.474, 5.362, 18.712], [2.453, 8.652, 21.254], [8.233, 1.359, 22.809], [2.867, 3.97, 17.359], [9.492, 9.065, 24.94], [0.403, 7.386, 21.621], [4.059, 5.143, 21.227], [7.937, 5.903, 18.857], [1.09, 1.622, 20.536], [7.958, 8.043, 25.711], [8.245, 6.167, 23.174], [9.108, 5.094, 24.698], [5.625, 1.941, 23.711], [4.284, 1.293, 20.877], [2.648, 2.101, 24.063], [4.828, 5.382, 23.29], [9.643, 2.314, 20.4], [2.264, 5.007, 24.542], [2.913, 10.484, 25.304], [8.417, 8.998, 23.229], [6.32, 3.863, 23.556], [3.245, 10.122, 17.455], [3.094, 9.274, 23.052], [4.59, 3.224, 21.37], [10.191, 6.754, 25.184], [4.107, 8.921, 24.774], [7.684, 5.731, 21.063], [7.774, 1.734, 20.868], [4.565, 3.642, 25.619], [5.426, 0.002, 25.264], [7.953, 3.282, 24.603], [2.776, 5.566, 19.724], [8.376, 10.32, 20.458], [9.619, 3.739, 18.72], [7.281, 3.828, 21.854], [9.319, 1.786, 24.481], [4.872, 2.394, 17.79], [0.14, 0.337, 25.092], [5.727, 5.889, 20.68], [2.209, 5.741, 17.659], [6.762, 0.102, 23.639], [0.893, 5.549, 20.761], [7.366, 3.183, 19.221], [2.811, 7.335, 25.0], [1.621, 0.205, 23.571], [0.431, 0.106, 19.089], [1.228, 6.812, 23.793], [5.732, 8.756, 23.371], [0.309, 1.817, 22.951], [0.093, 5.165, 23.104], [0.77, 8.781, 23.907], [6.149, 0.481, 21.657], [7.6, 7.854, 20.8], [8.055, 9.963, 14.377], [8.814, 1.782, 17.804], [2.761, 0.84, 11.643], [8.989, 7.246, 16.636], [2.473, 8.513, 19.275], [3.423, 1.816, 10.58], [8.085, 2.431, 14.375], [2.618, 1.071, 21.854], [7.456, 9.616, 16.086], [3.484, 8.765, 18.077], [6.271, 0.868, 19.317], [6.996, 3.453, 16.604], [4.333, 7.931, 13.227], [6.758, 4.822, 14.198], [0.775, 2.56, 18.532], [1.666, 8.7, 13.221], [1.033, 1.075, 16.464], [2.928, 8.048, 12.303], [6.31, 8.448, 15.784], [8.007, 4.003, 14.978], [6.58, 2.226, 17.833], [9.471, 4.897, 20.558], [10.249, 0.685, 17.586], [8.566, 7.479, 18.269], [2.364, 1.529, 12.972], [9.875, 8.044, 19.333], [9.554, 4.897, 14.35], [6.65, 0.617, 16.601], [1.636, 3.751, 21.465], [2.421, 6.212, 12.219]]}, "structure_after_r2SCAN": {"cell_angstrom": [10.5, 10.5, 31.0], "elements": "O O O Si O O Si Si O O O O O O Si O O Si Si O O O Si O O Si Si Si Si O O O Si Si O O O O O O O O O Si O Si O O O O O O Si Si Si O Si O Si O Si O O Si O Si Si O O O O O O O Hf Hf O O O Hf O O O Hf O Hf Hf O O O O Hf O Hf O O Hf O Hf O Hf O O Hf O Hf O O O O O O Hf O O O O Hf Hf Hf O O O O O Hf O Hf O O O Hf Hf Hf O O Hf O Hf O O O O O O O O P O O O O O Mo P O O O O O O O Mo O Mo Mo O Mo Mo O O O O O O", "tags": "0101010001001100011110011111000000101000011100110011001110000000111100112121111221111222211111112111122221221222211122112221111212112112212211211111111111111111111111111111111", "positions_angstrom": [[1.491, 1.993, 8.911], [0.693, 4.242, 12.171], [9.067, 2.102, 5.405], [6.653, 8.88, 10.624], [9.126, 8.83, 7.563], [1.05, 5.274, 15.829], [10.117, 4.784, 8.287], [3.852, 3.66, 6.574], [1.049, 8.034, 7.629], [5.213, 8.521, 10.117], [8.272, 7.332, 5.562], [5.706, 0.946, 8.132], [7.27, 2.012, 10.018], [0.276, 10.205, 8.818], [5.2, 6.271, 7.189], [8.322, 10.027, 5.367], [3.523, 3.583, 8.134], [0.558, 0.966, 9.702], [0.119, 4.118, 15.26], [9.507, 3.609, 16.417], [9.226, 8.919, 12.216], [2.605, 4.09, 5.662], [10.39, 8.672, 8.565], [1.376, 0.413, 10.996], [9.468, 6.239, 11.901], [8.503, 2.132, 11.074], [8.129, 10.016, 12.695], [9.843, 4.736, 11.45], [1.323, 4.971, 6.036], [8.034, 4.657, 5.759], [4.728, 7.453, 6.183], [4.507, 6.543, 8.636], [7.152, 0.854, 8.883], [3.943, 8.838, 6.479], [2.757, 7.849, 10.325], [4.949, 4.838, 6.484], [10.137, 4.78, 9.858], [9.481, 3.463, 7.583], [6.614, 1.457, 5.686], [8.233, 0.871, 7.664], [0.058, 4.29, 5.297], [7.354, 9.945, 9.625], [1.009, 2.897, 14.647], [3.963, 7.928, 9.291], [1.112, 4.947, 7.664], [1.286, 8.006, 6.017], [9.797, 1.778, 10.193], [2.62, 4.096, 10.502], [4.82, 10.1, 6.052], [6.773, 6.34, 7.45], [8.665, 3.634, 11.636], [7.609, 7.575, 10.656], [9.26, 3.594, 5.966], [5.319, 1.043, 6.542], [2.78, 2.898, 9.432], [3.608, 10.011, 11.694], [2.507, 2.518, 14.071], [9.29, 6.03, 7.647], [9.034, 8.709, 5.938], [0.013, 8.662, 5.289], [8.076, 6.075, 6.566], [2.578, 8.879, 5.628], [1.52, 6.485, 5.539], [8.101, 0.973, 6.041], [6.694, 9.563, 12.108], [2.277, 4.592, 12.026], [9.137, 7.644, 11.191], [10.133, 7.889, 9.939], [3.565, 8.89, 8.058], [4.25, 2.17, 6.146], [3.053, 3.798, 13.223], [8.468, 1.018, 12.244], [6.746, 4.836, 24.794], [2.873, 1.142, 19.258], [4.034, 5.073, 24.894], [6.174, 8.907, 19.825], [9.342, 9.318, 16.554], [0.706, 9.477, 21.285], [7.37, 8.443, 17.918], [4.151, 1.17, 24.934], [8.058, -0.279, 24.936], [4.912, 8.199, 18.366], [2.582, 6.126, 21.86], [9.346, 8.366, 21.114], [3.324, 1.861, 15.271], [6.816, 6.763, 24.108], [1.252, 3.029, 23.325], [5.113, 6.786, 25.327], [10.332, 2.953, 24.914], [3.171, 7.076, 16.993], [4.239, 9.121, 20.594], [2.702, 1.62, 17.185], [0.408, 4.839, 18.536], [2.398, 8.136, 21.038], [8.169, 0.838, 22.603], [2.768, 3.569, 17.232], [9.409, 8.543, 24.73], [0.318, 6.868, 21.431], [3.972, 4.634, 21.038], [7.83, 5.418, 18.659], [1.041, 1.113, 20.339], [7.875, 7.521, 25.501], [8.161, 5.646, 22.963], [9.024, 4.573, 24.488], [5.542, 1.42, 23.501], [4.221, 0.781, 20.695], [2.565, 1.58, 23.852], [4.745, 4.86, 23.08], [9.6, 1.787, 20.18], [2.18, 4.486, 24.331], [2.829, 9.962, 25.094], [8.334, 8.477, 23.019], [6.236, 3.342, 23.346], [3.206, 9.695, 17.256], [3.015, 8.763, 22.84], [4.515, 2.719, 21.206], [10.108, 6.233, 24.974], [4.024, 8.4, 24.564], [7.592, 5.211, 20.829], [7.729, 1.244, 20.675], [4.482, 3.12, 25.409], [5.342, -0.519, 25.054], [7.869, 2.76, 24.392], [2.688, 5.143, 19.554], [8.308, 9.813, 20.243], [9.554, 3.233, 18.515], [7.209, 3.297, 21.647], [9.236, 1.265, 24.271], [4.783, 2.087, 17.742], [0.057, -0.185, 24.881], [5.636, 5.341, 20.45], [2.137, 5.34, 17.498], [6.678, -0.42, 23.428], [0.798, 5.036, 20.578], [7.385, 2.701, 19.039], [2.728, 6.813, 24.79], [1.538, -0.316, 23.36], [0.436, -0.382, 18.855], [1.144, 6.29, 23.582], [5.649, 8.234, 23.161], [0.233, 1.298, 22.736], [0.014, 4.638, 22.881], [0.686, 8.259, 23.697], [6.104, -0.022, 21.441], [7.514, 7.347, 20.592], [8.087, 10.053, 14.344], [8.799, 1.272, 17.531], [2.798, 0.738, 11.522], [9.08, 6.635, 16.532], [2.432, 8.058, 19.053], [3.47, 1.722, 10.485], [7.215, 2.801, 13.868], [2.554, 0.549, 21.655], [7.486, 9.373, 15.937], [3.445, 8.332, 17.856], [6.202, 0.416, 19.128], [6.935, 2.982, 16.459], [4.368, 7.957, 13.21], [6.755, 5.266, 14.85], [0.722, 2.056, 18.292], [1.693, 8.654, 13.179], [1.013, 0.624, 16.232], [2.961, 7.986, 12.282], [6.58, 8.1, 15.372], [7.8, 3.961, 14.96], [6.465, 1.789, 17.684], [9.378, 4.37, 20.348], [10.255, 0.197, 17.358], [8.508, 6.983, 18.078], [2.462, 1.399, 12.866], [9.809, 7.546, 19.162], [9.438, 4.553, 14.203], [6.424, 0.201, 16.508], [1.559, 3.224, 21.24], [2.544, 6.134, 12.261]]}, "run_times": ["melt and quench of 2 cells with the learned potential PET-MAD, 64 runs (175 atoms): 2,249 to 5,786 s each on 4 vCPUs (AMD EPYC, Intel Xeon).", "r²SCAN relaxation, 127 runs (175 atoms): 171 to 1,363 s each on 16 vCPUs (AMD EPYC, Intel Xeon).", "HSE06 single point, 3 runs (175 atoms): 626 to 751 s each on 16 vCPUs (AMD EPYC).", "r²SCAN relaxation (175 atoms): 1,046 s on 16 vCPUs (Intel Xeon)."]}